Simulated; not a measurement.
{"formula": "La2Ir3PdSn4", "space_group": "P-4m2", "property": "orbital make-up of the electronic states", "method": {"name": "r²SCAN, with Löwdin's projections of the states", "program": "our DFT code", "known_error": "In our tests on 61 crystals, our DFT code and VASP agreed within 0.05 eV on a centre and 1 point on a share nine times in ten, but another choice of orbitals often changes a share by 10 to 60% of itself, and typically moves a centre by 0.1 eV, or by 0.3 for an early metal's d and 0.7 for a metal's p."}, "notes": ["Our DFT code projects the states on free atoms' orbitals, made orthogonal by Löwdin's method, and our own script averages over energy, so counts and shares are approximate.", "A shell's centre is the mean energy of the middle 80% of its filled states, over all its element's atoms, and its marks are the means around their 10% and 90% points. Its count includes its share of the bonds, so a formally empty shell has one too.", "Energies are from the Fermi level, and states are counted down to −12 eV, or −17 for La 5d, Sn 5s and Sn 5p. A shell may have gaps between its marks, so its centre is a mean and needn't be a level. Weight in a distant band can pull a mark far out, and the centre too.", "Densities of states are of both spins, and are converged to about 5%, except beside narrow peaks and in dips. Those at the Fermi level are averaged over about 0.1 eV, so beside a steep edge they take in its tail.", "The rest of the states lies in shells that aren't named, such as most elements' outer s, or in no orbital, as between the atoms. Most metals' empty p shells aren't projected on, so their neighbours' counts and shares take in part of that weight.", "The d shell of La is wide enough to take in part of the neighbours' states, so its weight in the filled states and at the Fermi level can be too high.", "The f shell of La is empty in the free atom, so its count is mixed in from other states, and its weight in the filled states and at the Fermi level depends much on the projection.", "These states are calculated without spin–orbit coupling, which would split Ir 5d and Sn 5p."], "structure": {"cell": {"a": 4.562, "c": 10.675}, "sites": [["La", "2g", 0, 0.5, 0.2521], ["Ir", "1a", 0, 0, 0], ["Ir", "2g", 0, 0.5, 0.6308], ["Pd", "1b", 0.5, 0.5, 0], ["Sn", "1c", 0.5, 0.5, 0.5], ["Sn", "1d", 0, 0, 0.5], ["Sn", "2g", 0, 0.5, 0.8728]], "relaxed_in": "r²SCAN", "starting_structure": "a calculated one from the Alexandria database"}, "values": {"filled_shells": {"La 5d": {"electrons_per_atom": 2.0, "centre_eV": -2.39, "lower_mark_eV": -7.0, "upper_mark_eV": -0.2}, "La 4f": {"electrons_per_atom": 0.2, "centre_eV": -1.68, "lower_mark_eV": -4.4, "upper_mark_eV": -0.2}, "Ir 5d": {"electrons_per_atom": 8.2, "centre_eV": -2.47, "lower_mark_eV": -4.3, "upper_mark_eV": -1.0}, "Pd 4d": {"electrons_per_atom": 9.3, "centre_eV": -3.35, "lower_mark_eV": -4.6, "upper_mark_eV": -2.0}, "Sn 5s": {"electrons_per_atom": 1.3, "centre_eV": -7.94, "lower_mark_eV": -9.6, "upper_mark_eV": -3.2}, "Sn 5p": {"electrons_per_atom": 2.6, "centre_eV": -3.29, "lower_mark_eV": -5.9, "upper_mark_eV": -0.6}}, "states_at_the_fermi_level_per_eV_per_atom": 0.64, "mean_states_per_eV_per_atom_in_ranges_from_the_fermi_level": {"−1.5 to 0 eV": 0.6, "−0.3 to 0 eV": 0.74, "0 to 0.3 eV": 0.51, "0 to 1.5 eV": 0.46}, "shares_at_the_fermi_level_percent": {"Ir 5d": 30, "Sn 5p": 26, "La 5d": 24, "Pd 4d": 6, "Sn 5s": 3, "La 4f": 3, "the rest": 8}, "states_at_the_fermi_level_per_eV_per_atom_of_its_element": {"La 5d": 0.77, "La 4f": 0.086, "Ir 5d": 0.64, "Pd 4d": 0.38, "Sn 5s": 0.049, "Sn 5p": 0.41}}, "ground_state": {"method": "r²SCAN", "program": "our DFT code", "energy_above_hull_meV_per_atom": 14, "magnetic_order": "none"}, "notes_on_the_results": {"notes": ["Within 1.5 eV of the Fermi level the density of states, per eV and atom and averaged over about 0.1 eV, is highest (0.82) at −0.15 eV. Within 1.5 eV of the Fermi level it is lowest (0.34) at the upper end of that range."]}, "run_times": {"this_property": ["Our DFT code, r²SCAN single point with density of states (10 atoms, 256 k-points, 1,350-point k-mesh for the density of states): 41 s on 16 vCPUs (AMD EPYC)."]}}